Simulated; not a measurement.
{"material": "amorphous Al₅₃Mg₄₇ oxynitride with 7% N", "nominal_atomic_percent": {"Al": 23.85, "Mg": 21.15, "N": 3.85, "O": 51.15}, "how_its_cells_were_made": "The learned potential PET-MAD-S 1.6 cooled 6 melts of about 100 atoms (starting temperature 3000 to 3700 K) at 66 to 81 K/ps, with its pressure corrected to DFT's, to 45% of their starting temperature, and then to 300 K in a few ps. VASP, in r²SCAN+rVV10 without spin, then relaxed each glass's atoms and volume at 0 K. Springs kept the hot anions from pairing. So fast a quench leaves more disorder than a real glass has, and the composition may really crystallise or unmix.", "cell": "Number 5 of 6. One cell's values scatter about the glass's.", "atoms_in_the_cell": {"Al": 23, "Mg": 21, "N": 3, "O": 51}, "structure": {"method": "A learned potential's quench, last relaxed in r²SCAN+rVV10 by our DFT code.", "cubic_cell_side_angstrom": 10.329, "positions_angstrom": {"Al": [[3.79, 7.85, 7.73], [1.47, 5.53, 1.63], [6.84, 5.3, 9.94], [8.48, 3.16, 9.61], [6.87, 3.49, 1.63], [1.82, 0.4, 2.52], [2.8, 6.78, 3.31], [5.37, 6.81, 4.98], [6.15, 1.26, 3.68], [8.63, 5.09, 7.13], [7.14, 4.01, 4.69], [7.65, 8.77, 3.53], [7.05, 0.56, 1.01], [3.52, 2.85, 8.18], [8.17, 7.52, 5.77], [4.41, 9.41, 0.3], [7.28, 8.13, 0.64], [7.58, 1.86, 6.57], [1.48, 5.51, 8.51], [1.97, 8.73, 5.37], [10.3, 1.88, 8.17], [9.51, 9.69, 6.0], [0.24, 6.02, 4.49]], "Mg": [[6.42, 7.27, 8.22], [1.63, 3.2, 3.26], [1.46, 2.86, 0.32], [9.99, 9.93, 10.32], [1.95, 3.8, 6.03], [9.44, 0.36, 3.44], [5.47, 9.49, 6.11], [10.18, 8.06, 2.1], [9.26, 4.73, 2.12], [9.39, 7.4, 8.76], [5.51, 5.04, 7.24], [1.91, 1.15, 5.47], [4.05, 4.86, 10.21], [4.11, 1.74, 1.08], [4.71, 1.85, 6.02], [9.87, 2.7, 5.14], [4.35, 3.89, 3.6], [2.23, 10.13, 8.0], [4.18, 9.37, 3.35], [6.52, 0.03, 8.69], [1.97, 7.69, 10.14]], "N": [[9.29, 8.77, 4.43], [7.34, 0.2, 2.79], [6.63, 8.11, 4.92]], "O": [[8.28, 3.65, 6.05], [5.49, 2.47, 2.48], [7.59, 2.17, 0.57], [1.69, 7.07, 4.73], [6.46, 2.41, 5.0], [7.64, 6.95, 9.71], [0.04, 6.18, 2.74], [7.62, 4.34, 8.55], [5.42, 8.81, 8.06], [5.58, 8.28, 0.88], [2.86, 5.05, 2.83], [5.72, 5.05, 4.64], [3.42, 2.93, 9.94], [10.09, 5.66, 8.05], [0.64, 3.98, 1.69], [2.31, 9.82, 4.01], [6.26, 0.77, 6.96], [0.28, 10.07, 1.87], [3.15, 2.83, 4.79], [2.35, 1.97, 1.89], [7.87, 3.83, 3.13], [8.81, 0.97, 5.6], [2.06, 7.32, 1.81], [3.34, 9.0, 6.45], [7.88, 9.72, 10.25], [5.32, 5.83, 9.04], [0.68, 2.38, 6.66], [5.7, 4.59, 0.9], [0.72, 0.55, 9.02], [4.26, 7.47, 3.79], [0.92, 9.79, 6.35], [2.04, 5.49, 10.25], [3.24, 9.0, 9.38], [0.62, 1.56, 3.88], [8.47, 1.81, 8.19], [8.75, 8.56, 7.19], [7.27, 6.23, 6.88], [4.94, 0.34, 4.54], [0.05, 8.03, 10.28], [3.47, 10.07, 1.66], [4.6, 6.66, 6.57], [0.68, 4.33, 4.67], [9.2, 6.08, 5.52], [2.22, 7.06, 8.16], [3.12, 1.39, 7.25], [10.25, 3.09, 9.47], [8.14, 7.83, 2.1], [8.16, 4.51, 0.6], [5.47, 0.55, 0.07], [4.98, 3.27, 7.36], [2.44, 4.25, 7.81]]}}, "density": {"method": "The volume that VASP's r²SCAN+rVV10 gave after the learned potential's quench.", "known_error": "It was 4% from the measured density (root mean square) in 45 oxide glasses and dense films.", "g_per_cm3": 3.0}, "thermal_conductivity": {"method": "Calculated by the harmonic theory of Allen and Feldman, in r²SCAN+rVV10 without spin, by our plane-wave PAW DFT code. That relaxed the cell's atoms again at its volume, to 0.003 eV/Å, and found its force constants by perturbation theory, at 500 eV and Γ. They were interpolated to 4×4×4 wavevectors, with the long-ranged forces of the Born charges. A mode's diffusivity sums its couplings to the others by the heat flux, and we gave that sum's delta function a Gaussian's standard deviation of 1.4 meV, which is four spacings of the lower half of the modes. The modes have Bose–Einstein statistics, and the structure is frozen at every temperature. Anharmonicity, the long free paths of sound waves, any electrons' heat and a film's interfaces are left out.", "known_error": "It usually reads low, and it failed its check on films. For about 55 bulk oxide glasses at room temperature, it gave a median 0.8 of the measured value, and 0.65 to 1.1 for eight in ten. About a quarter of those were measured as diffusivities, which we multiplied by our own heat capacities. For 19 oxide and nitride films the median was 0.8 too, but that range was 0.5 to 1.6, and it predicted the changes between one laboratory's films no better than assuming none. In–Zn and In–Ga–Zn oxides read 0.45 to 0.75, and no oxide of Hf or Zr could be checked. Other temperatures are nearly unchecked, and the cold values can be much lower still, as Si₃N₄'s was at 100 K.", "cautions": ["Some of these results are doubtful; see the notes after them."], "at_300_k_w_per_m_k": 1.45, "along_x_y_and_z_at_300_k_w_per_m_k": [1.35, 1.45, 1.54], "by_temperature_w_per_m_k": {"100 K": 0.567, "150 K": 0.897, "200 K": 1.14, "250 K": 1.32, "300 K": 1.45, "400 K": 1.61, "500 K": 1.7, "600 K": 1.75}, "notes_on_the_results": {"cautions": ["In this cell, halving or doubling the Gaussian changes the value at 100 K by 11%."]}}, "dielectric_response": {"method": "Perturbation theory in r²SCAN+rVV10 by our DFT code, on a shifted 2×2×2 mesh, with the ions' part from the harmonic modes at Γ. One soft mode can dominate that part in a cell.", "known_error": "These weren't themselves checked against measurements. In 356 oxide cells both constants were a median 2% above those of a method in VASP, whose static constant erred by about 25% against measured oxides. That one was 1.6 to 1.8 times too high for five of nine films with much La or Zr, and only 0.4 to 0.6 of the four highest measured constants, those of Nb₂O₅, SrTa₂O₆, LaLuO₃ and a bismuth borate.", "electronic_dielectric_constant": 2.88, "static_dielectric_constant": 8.84, "mean_born_charges_e": {"Al": 2.6, "Mg": 1.97, "N": -2.15, "O": -1.86}}, "run_times": ["r²SCAN+rVV10 relaxation, perturbation theory with a field and Allen–Feldman sums in our DFT code (98 atoms): 372 s on 16 vCPUs (AMD EPYC)."]}